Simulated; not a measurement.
{"formula": "Mg2NiGa", "space_group": "P6_3/mmc", "property": "electric field gradients and quadrupole couplings", "method": {"name": "r²SCAN", "program": "our DFT code", "known_error": "In our tests on 74 crystals, 83 quadrupole couplings of various elements lay typically 10% from the measured ones, and within 25% four times in five, though small ones can be far off."}, "notes": ["The gradients are for atoms at rest. Vzz is the tensor's principal value of largest size. A coupling is the size of eQVzz/h, for the isotope's tabulated quadrupole moment Q (Stone, IAEA, INDC(NDS)-0833, 2021).", "The gradient at Ni is less sure than the known error says. In our repeats of gradients over 0.3 × 10²¹ V/m² that passed our other checks, our DFT code's and VASP's sizes differed by over a quarter at 17 of 48 sites of Ni and 12 of 44 of Ir, against 4% of all others."], "caution": "Some of these results are doubtful; see the notes after them.", "structure": {"cell": {"a": 4.203, "c": 8.63}, "sites": [["Mg", "4f", "1/3", "2/3", 0.5859], ["Ni", "2c", "1/3", "2/3", 0.25], ["Ga", "2b", 0, 0, 0.25]], "relaxed_in": "r²SCAN", "starting_structure": "a calculated one from the Alexandria database"}, "values": {"sites": {"Mg": {"Vzz_1e21_V_per_m2": -0.33, "asymmetry": 0.0, "isotope": "25Mg", "quadrupole_coupling_size_MHz": 1.58, "highest_NQR_line_MHz": 0.474}, "Ni": {"Vzz_1e21_V_per_m2": -0.73, "asymmetry": 0.0, "isotope": "61Ni", "quadrupole_coupling_size_MHz": 2.87, "highest_NQR_line_MHz": 1.44}, "Ga": {"Vzz_1e21_V_per_m2": 12.7, "asymmetry": 0.0, "Vzz_axis": "along c", "isotope": "69Ga", "quadrupole_coupling_size_MHz": 52.7, "highest_NQR_line_MHz": 26.3}}}, "ground_state": {"method": "r²SCAN", "program": "our DFT code", "energy_above_hull_meV_per_atom": 30, "magnetic_order": "none"}, "notes_on_the_results": {"notes": ["By Löwdin's projections, Ga's p orbital along the axis of Vzz holds 0.98 electrons, and the two across it 1.15 each on average. These counts move charge from anions to cations, so they compare only between sites with like neighbours, and to about 0.03 electron. In our tests an imbalance of under 0.2 electron followed the gradient poorly.", "At Mg and Ni, a coarser mesh of k-points may change the gradient by up to a quarter, or by 0.04 × 10²¹ V/m² where it is small."]}, "run_times": {"this_property": ["Our DFT code, r²SCAN single point with electric field gradients (8 atoms, 3,630 k-points): 12 s on 16 vCPUs (AMD EPYC).", "Our DFT code, r²SCAN single point with electric field gradients (8 atoms, 1,800 k-points): 19 s on 4 vCPUs (AMD EPYC).", "Our DFT code, r²SCAN single point (8 atoms, 864 k-points): 19 s on 4 vCPUs (AMD EPYC).", "Together these used 5.7 vCPU-minutes."]}}